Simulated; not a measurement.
{"formula": "Ti4CrZn3", "space_group": "P4/mmm", "property": "electric field gradients and quadrupole couplings", "method": {"name": "r²SCAN", "program": "dft", "known_error": "In our tests on 74 crystals, none a known magnet or with a U, 83 quadrupole couplings lay typically 10% from the measured ones, but small ones can be far off, and in four salts with nearly degenerate d orbitals Fe's Mössbauer splittings were mostly 1.6 to 3 times too large."}, "notes": ["The gradients are for atoms at rest. Vzz is the tensor's principal value of largest size. A coupling is the size of eQVzz/h, for the isotope's tabulated quadrupole moment Q (Stone, IAEA, INDC(NDS)-0833, 2021). A site's number counts its element's sites in the structure's order.", "The gradients are those of the magnetic state, whose order, uneven filling of the orbitals or slight distortion can give a site a gradient or an asymmetry that the structure's symmetry forbids. Where it makes a site's atoms differ, the largest is given. An NQR line leaves out the hyperfine field of that order, which would split it.", "The remaining notes are on the crystal's structure and ground state.", "r²SCAN puts the magnetic metals Cr, Fe and Co too low in energy beside many of their compounds, so one that has been made can seem unstable, most of all where that element is among its competing phases.", "r²SCAN can give a metal moments that are too large, or that the real one lacks, and can choose the wrong order."], "caution": "Some of these results are doubtful; see the notes after them.", "values": {"sites": {"Ti1": {"Vzz_1e21_V_per_m2": 0.42, "asymmetry": 0.0, "isotope": "49Ti", "quadrupole_coupling_size_MHz": 2.53, "highest_NQR_line_MHz": 0.543}, "Ti2": {"Vzz_1e21_V_per_m2": -0.12, "asymmetry": 0.0, "isotope": "49Ti", "quadrupole_coupling_size_MHz": 0.703, "highest_NQR_line_MHz": 0.151}, "Cr": {"Vzz_1e21_V_per_m2": 3.59, "asymmetry": 0.0, "isotope": "53Cr", "quadrupole_coupling_size_MHz": 13.0, "highest_NQR_line_MHz": 6.51}, "Zn1": {"Vzz_1e21_V_per_m2": -1.5, "asymmetry": 0.0, "Vzz_axis": "along c", "isotope": "67Zn", "quadrupole_coupling_size_MHz": 4.44, "highest_NQR_line_MHz": 1.33}, "Zn2": {"Vzz_1e21_V_per_m2": -1.3, "asymmetry": 0.0, "Vzz_axis": "along c", "isotope": "67Zn", "quadrupole_coupling_size_MHz": 3.83, "highest_NQR_line_MHz": 1.15}}}, "structure": {"cell": {"a": 3.072, "c": 12.866}, "sites": [["Ti", "2g", 0, 0, 0.1135], ["Ti", "2g", 0, 0, 0.3709], ["Cr", "1c", 0.5, 0.5, 0], ["Zn", "1d", 0.5, 0.5, 0.5], ["Zn", "2h", 0.5, 0.5, 0.2411]], "relaxed_in": "r²SCAN", "starting_structure": "a calculated one from the Alexandria database"}, "ground_state": {"method": "r²SCAN", "program": "dft", "energy_above_hull_meV_per_atom": 28, "magnetic_order": "antiferromagnetic"}, "notes_on_the_results": {"notes": ["At Ti1, Ti2 and Cr, a coarser mesh of k-points may change the gradient by up to a quarter, or by 0.04 × 10²¹ V/m² where it is small."]}, "run_times": {"this_property": ["r²SCAN single point with electric field gradients, 2 runs (16 atoms, spin-polarised): 32 s (392 k-points) and 44 s (900 k-points) on 16 vCPUs (AMD EPYC)."]}}